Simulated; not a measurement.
{"material": "amorphous As₂₈Ga₁₂Ge₁₁Se₄₉", "family": "selector and phase-change alloys", "design": {"base": "Se", "second": "Ge", "second_percent": 11, "third": "As", "third_percent": 28, "fourth": "Ga", "fourth_percent": 12}, "nominal_atomic_percent": {"As": 28.0, "Ga": 12.0, "Ge": 11.0, "Se": 49.0}, "method": "One cell of this glass, which learned potentials quenched from the melt and DFT then relaxed. One cell's values scatter about the glass's. The melts were cooled under a load, which was chosen to bring six trial glasses near their measured densities. So fast a quench leaves more disorder than a real glass has, and the composition may really crystallise or unmix. VASP then calculated the cells in r²SCAN+rVV10 at one k-point, without spin. A cell counts as relaxed if no force is over 0.15 eV/Å. A learned potential proposes how the ions follow a strain or a field, and directions in which it slides are pinned. That can leave one cell's modulus a fifth too high. The moduli are Voigt's averages, an upper bound. Neighbours are counted within 0.4 Å of the sum of their covalent radii but not across four-membered rings, and their means are over the atoms. The mean bond length averages each kind of bond's median. The formation energy is from the elements' crystals and molecules, whose runs had their own cutoff and k-meshes, with no correction. The electrons' responses are plain r²SCAN's. The spectrum is of independent electrons on a finer mesh, with the empty bands raised by HSE06's shift. Tauc's line is fitted where α is 100,000 to 400,000 per cm. The index is at 1550 nm, from that spectrum alone. The index leaves out the defects' absorption, below the Tauc gap or under 0.25 eV in r²SCAN. A nearly gapless cell's index can be a fifth from the others'.", "check_against_measurements": {"summary": "Against measurements on chalcogenide films and glasses, this method's mean error, and its root-mean-square error in a change, were: density 3% low and 4% (32 cases, and 1 with no value); Young's modulus 14% low and 20% (32 cases); index 7% high and 11% (18 cases); dielectric constant κ 4% high and 24% (8 cases, and 2 with no value); Tauc gap 22% low and 29% (27 cases). Over amorphous materials of all sorts, they were 1% high and 2% for 50 bond lengths, and 1% high and 13% for 53 coordination numbers. Between like materials the Tauc gap did no better than predicting no change. There were too few cases to judge dielectric constant κ. No formation energy or thermal conductivity was compared.", "properties": {"density": {"bar": "met", "least_change_taken_as_resolved": "10%"}, "Young's modulus": {"bar": "missed, with an error in a change of 20%, against a bar of 13% and 44% for predicting no change", "least_change_taken_as_resolved": "22%"}, "refractive index": {"bar": "missed, with an error in a change of 11%, against a bar of 3.5% and 22% for predicting no change", "least_change_taken_as_resolved": "13%"}, "mean bond length": {"bar": "missed, with an error in a change of 2.7% among films, against a bar of 2% and 22% for predicting no change", "least_change_taken_as_resolved": "4%"}, "mean coordination number": {"bar": "missed, with an error in a change of 13% (15% among films), against a bar of 10% and 69% for predicting no change", "least_change_taken_as_resolved": "17%"}}, "failed": {"Tauc gap, between like materials": "an error in a change of 29%, against a bar of 9% and 24% for predicting no change"}}, "atoms_in_the_cell": {"As": 28, "Ga": 12, "Ge": 11, "Se": 49}, "density_g_per_cm3": 4.705, "youngs_modulus_gpa": 26.88, "mean_coordination": 2.86, "mean_bond_length_angstrom": 2.433, "formation_energy_ev_per_atom": -0.213, "static_dielectric_constant": 12.839, "refractive_index": 3.031, "tauc_gap_ev": 1.189, "bulk_modulus_gpa": 22.97, "shear_modulus_gpa": 10.299, "electronic_dielectric_constant": 8.613, "hse06_gap_between_levels_at_gamma_ev": 1.206, "failures": [], "structure_from_the_learned_potential": {"cubic_cell_side_angstrom": 13.924, "positions_angstrom": {"As": [[5.802, 4.705, 10.765], [10.672, 12.977, 8.557], [7.64, 5.049, 9.216], [8.568, 10.235, 7.801], [9.766, 12.161, 4.916], [6.994, 6.766, 7.426], [4.838, 2.969, 9.258], [4.241, 12.308, 4.467], [0.507, 13.018, 7.615], [7.242, 4.486, 4.411], [8.658, 12.628, 7.093], [5.044, 3.926, 0.01], [6.688, 12.956, 9.206], [12.2, 12.509, 6.653], [4.016, 6.274, 10.021], [1.678, 10.878, 7.188], [10.613, 10.544, 9.2], [3.845, 1.432, 10.989], [7.783, 12.373, 3.317], [3.213, 2.452, 13.167], [1.843, 10.045, 4.702], [3.098, 4.525, 8.478], [11.985, 10.107, 7.155], [4.095, 11.023, 7.938], [1.455, 3.868, 10.218], [0.676, 9.56, 9.068], [9.937, 9.817, 5.757], [1.996, 4.541, 12.683]], "Ga": [[10.259, 5.99, 0.03], [9.95, 2.796, 6.2], [4.073, 7.465, 0.835], [1.016, 9.243, 12.313], [13.534, 2.112, 5.009], [7.494, 12.017, 12.805], [2.751, 11.346, 1.082], [10.749, 6.039, 3.754], [13.18, 6.64, 9.696], [7.189, 7.939, 13.003], [13.357, 4.381, 1.782], [0.169, 7.358, 3.936]], "Ge": [[10.349, 0.638, 12.964], [2.148, 4.24, 4.261], [13.395, 1.163, 13.152], [7.248, 6.429, 2.661], [13.142, 10.258, 1.446], [7.385, 1.203, 0.923], [0.72, 12.883, 13.393], [2.583, 2.066, 6.764], [8.193, 2.622, 8.658], [9.513, 6.33, 10.367], [9.729, 9.359, 1.248]], "Se": [[9.754, 12.393, 12.278], [0.668, 3.723, 6.377], [10.837, 11.248, 1.991], [2.374, 7.758, 4.843], [5.442, 7.912, 2.784], [4.477, 13.399, 8.15], [11.266, 1.693, 4.608], [0.261, 6.568, 1.7], [11.162, 8.187, 13.765], [11.953, 1.124, 11.277], [4.892, 7.908, 12.592], [2.055, 9.033, 0.68], [11.786, 0.798, 0.94], [7.804, 5.886, 0.321], [8.719, 2.368, 13.262], [0.879, 7.398, 8.105], [10.869, 4.471, 1.891], [5.828, 2.688, 1.928], [5.149, 7.775, 8.527], [7.347, 1.126, 10.367], [9.148, 7.915, 3.252], [0.658, 12.438, 1.873], [1.567, 1.492, 10.206], [4.636, 11.073, 2.473], [13.712, 3.675, 13.283], [5.648, 5.508, 5.886], [13.3, 11.099, 12.516], [6.19, 13.679, 4.524], [6.028, 13.489, 0.011], [7.526, 9.937, 0.475], [3.852, 2.579, 4.762], [10.984, 7.029, 8.676], [2.993, 12.594, 12.966], [10.538, 2.768, 8.514], [7.629, 2.054, 6.446], [12.484, 6.277, 5.284], [5.015, 10.418, 5.802], [1.175, 0.168, 5.542], [10.543, 4.849, 11.88], [6.101, 11.375, 10.939], [2.55, 9.757, 10.557], [8.902, 0.455, 2.585], [8.403, 8.296, 10.99], [3.322, 5.138, 1.261], [9.279, 5.168, 5.542], [13.199, 4.218, 9.546], [0.665, 2.601, 2.831], [13.651, 7.238, 11.977], [13.432, 9.769, 4.143]]}}, "structure_relaxed_by_dft": {"cubic_cell_side_angstrom": 13.896, "positions_angstrom": {"As": [[5.784, 4.694, 10.798], [10.782, 12.991, 8.571], [7.623, 5.037, 9.251], [8.612, 10.252, 7.827], [9.8, 12.175, 4.958], [7.007, 6.74, 7.459], [4.805, 3.005, 9.234], [4.218, 12.218, 4.432], [0.578, 13.014, 7.622], [7.163, 4.457, 4.406], [8.703, 12.668, 7.162], [5.045, 3.948, 0.015], [6.72, 12.915, 9.229], [12.274, 12.481, 6.631], [3.997, 6.28, 10.058], [1.748, 10.869, 7.146], [10.701, 10.535, 9.211], [3.843, 1.439, 10.942], [7.812, 12.333, 3.392], [3.205, 2.459, 13.139], [1.908, 9.95, 4.633], [3.079, 4.578, 8.472], [12.046, 10.062, 7.143], [4.151, 10.926, 7.896], [1.429, 3.882, 10.18], [0.697, 9.568, 9.002], [9.964, 9.81, 5.753], [1.971, 4.554, 12.646]], "Ga": [[10.201, 5.962, 0.039], [9.937, 2.785, 6.158], [4.034, 7.456, 0.831], [1.0, 9.232, 12.27], [13.537, 2.058, 4.984], [7.464, 11.962, 12.773], [2.75, 11.333, 1.06], [10.689, 6.051, 3.741], [13.119, 6.652, 9.679], [7.162, 7.949, 12.993], [13.275, 4.348, 1.756], [0.132, 7.297, 3.928]], "Ge": [[10.312, 0.618, 12.936], [2.086, 4.285, 4.227], [13.368, 1.154, 13.12], [7.204, 6.397, 2.634], [13.097, 10.21, 1.501], [7.382, 1.204, 0.923], [0.703, 12.841, 13.339], [2.648, 2.077, 6.724], [8.196, 2.613, 8.636], [9.492, 6.358, 10.377], [9.684, 9.336, 1.282]], "Se": [[9.718, 12.357, 12.206], [0.666, 3.689, 6.362], [10.809, 11.227, 2.029], [2.363, 7.649, 4.779], [5.418, 7.908, 2.761], [4.517, 13.3, 8.097], [11.261, 1.598, 4.628], [0.183, 6.548, 1.67], [11.089, 8.164, 13.743], [11.926, 1.106, 11.245], [4.862, 7.921, 12.563], [2.033, 9.018, 0.677], [11.762, 0.779, 0.951], [7.744, 5.86, 0.288], [8.738, 2.395, 13.27], [0.865, 7.363, 8.091], [10.785, 4.439, 1.901], [5.777, 2.661, 1.923], [5.207, 7.779, 8.65], [7.281, 1.182, 10.365], [9.05, 7.911, 3.276], [0.635, 12.391, 1.853], [1.556, 1.502, 10.167], [4.699, 11.132, 2.376], [13.652, 3.685, 13.215], [5.604, 5.51, 5.951], [13.262, 11.103, 12.419], [6.15, 13.597, 4.594], [6.012, 13.548, 13.785], [7.478, 9.941, 0.512], [3.854, 2.668, 4.69], [10.919, 7.053, 8.644], [2.969, 12.576, 12.891], [10.536, 2.794, 8.477], [7.608, 2.054, 6.43], [12.435, 6.201, 5.279], [4.98, 10.283, 5.711], [1.25, 0.163, 5.522], [10.537, 4.855, 11.846], [6.045, 11.3, 10.956], [2.556, 9.695, 10.51], [8.869, 0.466, 2.608], [8.391, 8.321, 10.994], [3.288, 5.133, 1.278], [9.221, 5.144, 5.513], [13.138, 4.223, 9.519], [0.649, 2.579, 2.78], [13.583, 7.223, 11.978], [13.433, 9.75, 4.125]]}}, "run_times": ["melt and quench on a learned NEP in LAMMPS, and an anneal on PET-MAD-S 1.6, 6 runs (100 atoms): 850 to 1,351 s each on 4 vCPUs (AMD EPYC, Intel Xeon).", "r²SCAN+rVV10 relaxation in VASP, 6 runs (100 atoms): 385 to 991 s each on 16 vCPUs (AMD EPYC, Intel Xeon).", "r²SCAN response to a field in VASP, with no result, 2 runs: 66 to 90 s each on 16 vCPUs (AMD EPYC, Intel Xeon).", "r²SCAN+rVV10 elastic constants in VASP, 6 runs (100 atoms): 727 to 1,283 s each on 16 vCPUs (AMD EPYC, Intel Xeon).", "HSE06 levels in VASP, 4 runs (100 atoms): 212 to 287 s each on 16 vCPUs (AMD EPYC).", "r²SCAN optical spectrum in VASP, 4 runs (100 atoms): 710 to 791 s each on 16 vCPUs (AMD EPYC, Intel Xeon).", "r²SCAN response to a field in VASP, 2 runs (100 atoms): 1,192 to 3,056 s each on 16 vCPUs (AMD EPYC, Intel Xeon).", "r²SCAN+rVV10 force constants in VASP, 2 runs (100 atoms): 380 to 541 s each on 16 vCPUs (AMD EPYC, Intel Xeon)."]}